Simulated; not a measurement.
{"formula": "Cs2SnSeS2", "space_group": "C2/m", "property": "Mössbauer parameters", "of": {"nucleus": "119Sn"}, "method": {"name": "r²SCAN+rVV10", "program": "dft", "known_error": "In our tests its isomer shifts missed 27 measured ones by 0.12 mm/s on average, and its splittings were typically a quarter off, and too large for tin(II)."}, "notes": ["The parameters are for atoms at rest. Velocities are for the γ ray of 23.87 keV. The splitting has the sign of eQVzz, for the excited level's tabulated quadrupole moment Q of −132 mb (Stone, IAEA, INDC(NDS)-0833, 2021).", "The isomer shift is against CaSnO₃ or SnO₂, from the density at the nucleus by a straight line that is fitted to the measured shifts of 27 sites. How well it ranks similar crystals hasn't been tested.", "Spin–orbit coupling is left out, which can move the gradients at and beside Sn. In our tests it moved some heavy elements' by next to nothing, and Bi's in Bi₂Se₃ by over half.", "Where the asymmetry is near 1, the signs and Vzz's axis say little.", "The remaining notes are on the crystal's structure and ground state.", "The gap in r²SCAN+rVV10 is typically 20 to 30% too narrow, by our tests."], "values": {"sites": {"Sn": {"isomer_shift_mm_per_s": 1.37, "quadrupole_splitting_mm_per_s": 1.31, "Vzz_1e21_V_per_m2": -14.2, "asymmetry": 0.87, "Vzz_axis": "at 28° to its shortest bond (to S)"}}}, "structure": {"cell": {"a": 14.283, "b": 7.308, "c": 10.317, "beta": 125.07}, "sites": [["Cs", "4i", 0.0768, 0, 0.3593], ["Cs", "4i", 0.2932, 0, 0.1697], ["Sn", "4i", 0.38, 0, 0.8115], ["Se", "4i", 0.3914, 0, 0.582], ["S", "4g", 0, 0.2516, 0], ["S", "4i", 0.201, 0, 0.7705]], "relaxed_in": "r²SCAN+rVV10", "starting_structure": "a calculated one from the Open Quantum Materials Database"}, "ground_state": {"method": "r²SCAN+rVV10", "program": "dft", "energy_above_hull_meV_per_atom": 0, "magnetic_order": "none"}, "notes_on_the_results": {"notes": ["By Löwdin's projections, Sn's valence shell holds 1.16 s and 2.01 p electrons, of which the p orbital along the axis of Vzz holds 0.71 electrons, and the two across it 0.65 each on average. These counts move charge from anions to cations, so they compare only between sites with like neighbours, and to about 0.03 electron. In our tests an imbalance of under 0.2 electron followed the gradient poorly. In a few test crystals an s electron was worth about +3.6 mm/s of shift, and a p electron −0.4.", "The remaining notes are on the crystal's structure and ground state.", "The crystal's relaxation began in space group P-1 with 12 atoms in the primitive cell, and ended within 0.03 Å of the higher symmetry of space group C2/m."]}, "run_times": {"this_property": ["r²SCAN+rVV10 single point with electric field gradients (12 atoms, 100 k-points): 18 s on 16 vCPUs (Intel Xeon).", "r²SCAN+rVV10 single point (12 atoms, 100 k-points): 30 s on 16 vCPUs (Intel Xeon).", "Together these used 13 vCPU-minutes."]}}